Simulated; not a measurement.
{"fragment": "CCHCHCC", "formula": "C5H2", "face": "Mo(321)", "about": "Part of a network of reactions for the thermal atomic layer deposition of Mo on itself. The slab was cut from the crystal at rev-vdW-DF2's lattice (a = 3.149 Å), and is 8.2 Å thick, with its lowest 45% of atoms held. It has narrow (110) terraces, between close-packed steps. In rev-vdW-DF2's tests of this slab with Cl, CO and an adatom, a finer k-mesh than the energies' moved an energy of adsorption by up to 0.02 eV (0.9%), a wider cell (where the site was the same) by 0.010 eV (0.5%), and more held layers by 0.007 eV (0.4%), where the percentages are of those energies' mean size.", "method": "Plane-wave PAW DFT. rev-vdW-DF2 made the structures and vibrations, from starts that learned potentials proposed, and r²SCAN+rVV10, optB88-vdW and RPBE are single points on those structures. optB88-vdW is close kin to rev-vdW-DF2, so their agreement shows little, and RPBE has no dispersion, so it binds large fragments too weakly. A star marks what is adsorbed. Each fragment is alone in its cell on a clean face, where a film that grows is crowded and rough. Energies are electronic, with no zero-point energy unless they say so. The slab is Mo66, with its lowest 30 atoms held, in a cell of 1.11 nm² by 25 Å, with a dipole correction. Its k-mesh is 2×2 shifted for structures and 3×3 for energies, which are extrapolated from a Gaussian smearing of 0.2 eV. Each energy had a search for lower electronic states. rev-vdW-DF2's also tested for a magnet, and the other methods have spin only where it found one. Free molecules and solids were relaxed in rev-vdW-DF2 too, in cells and meshes of their own, and each method has one cutoff for them and the slab. Atoms count as bonded within 1.22 times the sum of their covalent radii plus 0.1 Å, and hollows of different stacking aren't told apart. Wavenumbers are with the slab held still, so by the reduced mass the stretch of a bond to one of its atoms is too low, by up to about half where that atom is much the lighter.", "search": "The learned potential PET-MAD relaxed 112 starts, which were made by docking it at random sites. It then tried 96 changes to the lowest. Another learned potential relaxed 144 more starts. DFT relaxed 5 of the proposed structures.", "known_errors": ["Against 9 binding energies of H, O and small molecules on Ru, Rh and Ir, derived from measurements, the mean absolute error was 0.33 eV (29% of the mean size) in rev-vdW-DF2, 0.49 (43%) in r²SCAN+rVV10, 0.33 (29%) in optB88-vdW and 0.29 (25%) in RPBE. In rev-vdW-DF2, all of them were too strong. RPBE's error is mostly that of NH₃ and two alkanes, which it binds too weakly or not at all. In rev-vdW-DF2, 7 differences between them of over 0.2 eV (0.61 on average) were 25% off, and 100% had the right sign. So rev-vdW-DF2 missed our pass mark (0.2 eV and 25%, with differences under 50% off and 85% right in sign). Trends between faces are barely tested. No measured case had a halogen, a precursor or a large ligand, or was on Mo or a compound.", "A random 75 early fragments were searched again, about three times as hard and from another seed. In rev-vdW-DF2 that found a state over 0.1 eV lower (3% of a mean formation energy) in 6 of them, by at most 0.8 eV. The larger ones among them had had about 50 to 65 starts on PET-MAD, where later ones have 112."], "first_starts_that_became_something_else_on_PET-MAD": {"cyclo[CCCCHCH]*": 2, "CCHCCC* + H*": 1, "cyclo[CCH(CC)CH]*": 1}, "formation_energy_eV": {"reaction": "5 CH4(g) → CCHCHCC* + 9 H2(g)", "rev-vdW-DF2": 3.8, "r²SCAN+rVV10": 4.31, "optB88-vdW": 3.97, "RPBE": 5.59, "range": "1.79 eV, 41% of their mean size (0.51 eV without RPBE)", "signs": "agree"}, "in_rev-vdW-DF2": {"bonded": "C to 3 Mo (×3); C to 1 Mo (×2)", "bonds_to_the_slab_Å": {"C1–Mo(s)": [2.03, 2.18, 2.51], "C2–Mo(s)": [2.22, 2.31, 2.48], "C3–Mo(s)": [2.22], "C5–Mo(s)": [2.68], "C7–Mo(s)": [2.06, 2.14, 2.19]}, "own_bonds_Å": {"C1–C2": 1.41, "C2–C3": 1.46, "C3–H4": 1.1, "C3–C5": 1.44, "C5–H6": 1.1, "C5–C7": 1.43}, "bader_charge_e": -2.34, "bader_charges_e": {"C1": -0.81, "C2": -0.47, "C3": -0.17, "H4": 0.05, "C5": -0.12, "H6": 0.03, "C7": -0.84}, "work_function_eV": {"clean": 4.45, "with_it": 4.36}, "d_band_centre_of_the_bonded_atoms_when_clean_eV": -0.2, "largest_move_of_a_slab_atom_Å": 0.12, "wavenumbers_cm-1": "155 198 230 333 365 396 419 438 485 569 666 725 795 883 1026 1162 1257 1298 1319 2924 3026", "poses_and_their_eV_above_it_on_the_structures_mesh": [["C to 3 Mo (×3); C to 1 Mo (×2)", 0.0], ["C to 4 Mo; C to 3 Mo (×2); C to 1 Mo (×2)", 0.16], ["C to 3 Mo; C to 4 Mo (×2); C to 1 Mo (×2)", 0.31], ["C to 3 Mo (×2); C to 1 Mo (×2); C to 4 Mo", 0.35]], "structure_Å": "C1 0.00 0.00 0.24; C2 -1.19 -0.37 0.89; C3 -2.17 0.38 1.66; H4 -2.56 -0.07 2.58; C5 -2.67 1.68 1.29; H6 -3.47 2.08 1.94; C7 -2.07 2.60 0.36; Mo(s) -1.24 0.13 -1.55; Mo(s) 0.79 -1.71 -1.43; Mo(s) 1.69 0.70 -0.66; Mo(s) -1.21 -2.43 0.03; Mo(s) -3.33 -0.59 0.03; Mo(s) -3.20 2.04 -1.42; Mo(s) -2.26 4.49 -0.63; Mo(s) -0.27 2.56 -0.62"}, "run_times": ["a search for a fragment's poses with the learned potential PET-MAD (73 atoms): 375 s on 16 vCPUs (AMD EPYC).", "relaxations with a learned potential, and not DFT (73 atoms): 39 s on one shared H100.", "rev-vdW-DF2 relaxation of a slab, 6 runs (66 to 73 atoms): 29 to 147 s each on 16 vCPUs (AMD EPYC, Intel Xeon).", "rev-vdW-DF2 single point on a slab, with a search for lower electronic states, 3 runs (66 to 73 atoms): 16 to 300 s each on 16 vCPUs (AMD EPYC).", "r²SCAN+rVV10 single point on a slab, with a search for lower electronic states, 2 runs (66 to 73 atoms): 117 to 171 s each on 16 vCPUs (AMD EPYC).", "optB88-vdW single point on a slab, with a search for lower electronic states, 2 runs (66 to 73 atoms): 36 to 55 s each on 16 vCPUs (AMD EPYC).", "RPBE single point on a slab, with a search for lower electronic states, 2 runs (66 to 73 atoms): 34 to 43 s each on 16 vCPUs (AMD EPYC).", "rev-vdW-DF2 force constants of an adsorbate by finite differences in the DFT code, 2 runs (73 atoms): 563 to 1,137 s each on 16 vCPUs (Intel Xeon)."]}